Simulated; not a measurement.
{"formula": "YRu2Ge3", "space_group": "Cmcm", "property": "relaxed structure and formation energy", "method": {"name": "r²SCAN", "program": "dft", "known_error": "On alloys and other crystals with few anions or none in our tests, it missed measured formation enthalpies by 0.05 eV per atom and volumes by 1.5% on average. Its competing phases and elements may have used any of our builds. Put on one zero, their energies agreed within 0.13 meV per atom in nine of ten, but about one magnetic run in fifty ended in another state."}, "notes": ["A learned potential took the relaxation's first steps, and DFT finished it. No distortion of lower symmetry was looked for, except any that an order of spins or orbitals brings, so the crystal may be unstable against one.", "The hull is built from a list of measured and predicted phases of these elements, in the same method. Most of those were relaxed by a learned potential and then loosely by DFT, which in a few left the potential's cell as it was.", "In our tests the cohesive energies of 22 transition metals missed by 0.4 eV per atom on average, and a compound carries its elements' errors in proportion.", "The states at the Fermi level are averaged over about 0.1 eV.", "A label such as Ru1 counts that element's sites, in the structure's order.", "The formation energy is relative to hcp Y (ferromagnetic in r²SCAN, unlike the real metal; the moments lower that metal by about 40 meV per Y atom), hcp Ru and diamond Ge.", "Our list of phases has no other structure of this formula, so none was compared."], "values": {"formation_energy_eV_per_atom": -0.52, "energy_above_hull_meV_per_atom": 103, "cohesive_energy_eV_per_atom": 5.25, "band_gap_eV": 0.0, "states_at_fermi_level_per_eV_per_atom": 0.34, "unenhanced_sommerfeld_coefficient_mJ_per_K2_per_mol_of_atoms": 0.8, "density_g_per_cm3": 7.97, "volume_Å3_per_atom": 17.67, "magnetic_order": "none", "dimensions_of_bonding": 3, "is_polar": false, "nearest_neighbours_Å": {"Ru–Ge": 2.42, "Y–Ge": 2.97}, "neighbours": {"Y": "8 Ge (4 at 2.97, 2 at 3.02 and 2 at 3.25 Å) and 5 Ru (2 at 3.12, 1 at 3.36 and 2 at 3.38 Å) [1 more Ge at 3.83 Å]", "Ru1": "6 Ge (4 at 2.54 and 2 at 2.59 Å), 4 Ru at 2.99 Å and 2 Y at 3.12 Å", "Ru2": "6 Ge (2 at 2.42, 2 at 2.55 and 2 at 2.56 Å), 4 Ru at 2.99 Å and 3 Y (1 at 3.36 and 2 at 3.38 Å)", "Ge1": "4 Ru (2 at 2.42 and 2 at 2.59 Å) and 2 Y at 3.02 Å", "Ge2": "4 Ru (2 at 2.54, 1 at 2.55 and 1 at 2.56 Å), 3 Ge (1 at 2.83 and 2 at 3.13 Å) and 3 Y (2 at 2.97 and 1 at 3.25 Å)"}, "lowest_mixture_of_other_formulas": [{"formula": "Y2Ru3Ge5", "space_group": "Ibam", "share_of_atoms": 0.667, "formation_energy_eV_per_atom": -0.677, "structure_is_from": "the Materials Project"}, {"formula": "Ru2Ge3", "space_group": "Pbcn", "share_of_atoms": 0.167, "formation_energy_eV_per_atom": -0.326, "structure_is_from": "the Materials Project"}, {"formula": "YRu2Ge2", "space_group": "I4/mmm", "share_of_atoms": 0.167, "formation_energy_eV_per_atom": -0.705, "structure_is_from": "the Materials Project"}], "energy_above_that_mixture_meV_per_atom": 103}, "structure": {"cell": {"a": 4.208, "b": 12.003, "c": 8.396}, "sites": [["Y", "4c", 0, 0.1927, 0.25], ["Ru", "4a", 0, 0, 0], ["Ru", "4c", 0, 0.4726, 0.25], ["Ge", "4c", 0, 0.8732, 0.25], ["Ge", "8f", 0, 0.3833, 0.5252]], "relaxed_in": "r²SCAN", "before_relaxation": {"source": "a calculated one from the Alexandria database", "space_group": "Cmcm", "cell": {"a": 4.249, "b": 11.94, "c": 8.46}, "sites": [["Y", "4c", 0, 0.1897, 0.25], ["Ru", "4a", 0, 0, 0], ["Ru", "4c", 0, 0.4735, 0.25], ["Ge", "4c", 0, 0.871, 0.25], ["Ge", "8f", 0, 0.38, 0.5234]]}}, "notes_on_the_results": {"notes": ["No lower state came from starting with parallel spins."]}, "run_times": {"relaxation_and_ground_state": ["The learned potential PET-MAD, first guess at the structure, which DFT may not use (12 atoms): 10 s on 4 vCPUs (AMD EPYC).", "r²SCAN single point, 5 runs (12 atoms): from 12 s (144 k-points, light settings) to 31 s (400 k-points) on 4 vCPUs (Intel Xeon), summing to 1.8 min.", "r²SCAN relaxation (12 atoms, 162 k-points, 7 steps): 16 s on 16 vCPUs (Intel Xeon).", "r²SCAN single point with band energies (12 atoms, 240 k-points, bands at 193 k-points): 20 s on 16 vCPUs (Intel Xeon).", "Together these used 18 vCPU-minutes."]}}